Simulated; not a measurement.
{"title": "BH₃(g) → BH₂* + H*, at the two atoms of one dimer (bare Si and bare Si) on Ge(001)-2×1, with its top layer of Si", "sort": "dissociative adsorption", "process": "epitaxy on Ge from the vapour, or its doping, pretreatment or contamination", "equation": "BH₃(g) → BH₂* + H*", "surface": "Ge(001)-2×1, with its top layer of Si: rows of dimers, eight to a cell. It is clean. The site is the two atoms of one dimer (Si and Si), which are bare. In the equation, * marks a group on the surface.", "molecules": ["borane"], "series": [{"series": "dissociative adsorption, as the top layers change (reaction: BH₃(g) → BH₂* + H*; crystal: Ge; face: (001)-2×1; cover of the other sites: none; site: the two atoms of one dimer)", "what_changes": "the top layers", "here": "with its top layer of Si, at the two atoms of one dimer (bare Si and bare Si)"}, {"series": "dissociative adsorption, as the reaction changes (crystal: Ge; face: (001)-2×1; cover of the other sites: none; top layers: with its top layer of Si; at the two atoms of one dimer (bare Si and bare Si))", "what_changes": "the reaction", "here": "BH₃(g) → BH₂* + H*"}], "method": {"slab": "The slab has 7 atomic layers, and was built at the bulk's r²SCAN+rVV10 lattice constants. Its lowest two layers are held, as is the underside's ending of H. The top's reconstruction and cover were chosen, and weren't tested against others. For this record DFT relaxed all but the 64 held atoms of the slab's 144 (Ge₉₆Si₁₆H₃₂), in a periodic cell of 16.00 by 16.00 Å at 90° (2.56 nm²) that is 25 Å high.", "dft": "Plane-wave PAW DFT in our DFT code, with a cutoff of 510 eV (around which the plane waves fade out), the single k-point (0.25, 0.25), Gaussian smearing of 0.02 eV and a dipole correction. Each gas is one molecule in a box, at the same cutoff. Structures were converged on r²SCAN+rVV10's own forces, to 0.03 eV/Å unless a doubt says otherwise, by our optimiser, in which a learned potential only chooses the next point. Each energy is then a single point with a search for lower electronic states, magnetic ones included. The values in HSE06-D3(BJ), rev-vdW-DF2 and RPBE are such single points on r²SCAN+rVV10's structures, and not those methods' own minima or saddles. RPBE has no dispersion term, so can put a state that dispersion binds, as it does a large adsorbed molecule, far too high.", "search": "Paths were searched with the potential PET-MAD (PET-MAD-S 1.6, learned from r²SCAN without spin), with D3(BJ) added. From 2 choices of reacting atoms it relaxed 220 poses with the bonds half made, tried to climb from 30 of them to saddles, and drove the bonds from 20 other starts, and found 20 paths, repeats included. Some of those tries were on this slab with its other bare atoms of group IV capped by H, since the potential can let them catch the fragments. A saddle from there was only a first guess on the bare slab. 3 of the lowest paths were then tried in DFT. The record gives one that runs downhill from the gas if there is one, and otherwise the lowest, preferring those without side reactions. Each saddle has a negative curvature in DFT, and was followed down on both sides. A lower path, or another reaction altogether, may exist. Any barrier between the gas and the path's start wasn't searched for in DFT.", "zero_point_terms": "They are harmonic, from the vibrations of 10 atoms at and around the reacting bonds, with all the others held. Each is for r²SCAN+rVV10's own states, and needn't suit a method whose value is between others.", "warnings": "The optimiser's points go through the program's interface for dynamics, which can warn of a trajectory's energy whenever the search jumps to an unrelated structure. A real change of electronic state at a given structure shows against its single point, and is then listed as a doubt."}, "known_errors": ["This sort of step missed our check against measurements. Against 3 measured activation energies of hydrides' and HCl's sticking on Si(001) and Ge(001), with zero-point terms added and the lowest of our mechanisms for each, r²SCAN+rVV10 was off by 0.33 eV on average (98% of their mean size), and too low in each. On the same structures the error was 0.26 eV (77%) in HSE06-D3(BJ), 0.21 eV (62%) in rev-vdW-DF2, 0.19 eV (57%) in RPBE. An apparent activation energy of sticking is only a rough measure of the saddle's energy from the gas.", "In 94 random steps of this kind, a second search with two to four times the tries found a path more than 0.1 eV lower, or one with no barrier, in 6, where barriers averaged 1.0 eV. Six slower ones hadn't ended, and neither search can find a mechanism that wasn't among its routes.", "On our structures, mostly of non-metals, VASP's single points repeated 133 of r²SCAN+rVV10's barriers to 0.008 eV on average (1% of their mean size), and 159 reaction energies to 0.012 eV (1%). A finer k-mesh moved such values by under 0.01 eV on average (under 1%), and by 0.17 eV at most.", "Energies are electronic ones, extrapolated to no smearing, with no zero-point, thermal or entropy terms and no spin–orbit coupling. They hold for this slab and coverage, and the slab's size wasn't varied for this case."], "doubts": ["Some of these results are doubtful; see the notes after them."], "reacting_bonds": {"site_and_mechanism": "BH₂ goes to a surface Si atom and H to the other", "bonds_to_form": ["B145–Si11", "H146–Si12"], "bonds_to_break": ["B145–H146"]}, "outcome": "One saddle was found on the path.", "values": [{"quantity": "barrier, for a later part of the step", "definition": "The energy of the saddle less that of the path's start.", "eV": {"r²SCAN+rVV10": 0.07, "HSE06-D3(BJ)": 0.08, "rev-vdW-DF2": 0.07, "RPBE": 0.07}, "agreement": "The slab's 3 methods with dispersion span 0.01 eV.", "zero_point_term_to_add_eV": {"r²SCAN+rVV10": -0.04}}, {"quantity": "saddle's energy from the gas, for a later part of the step", "definition": "The energy of the saddle less that of the reactants apart. It's negative where the saddle lies below the gas's level.", "eV": {"r²SCAN+rVV10": -2.15, "HSE06-D3(BJ)": -2.08, "rev-vdW-DF2": -1.84, "RPBE": -1.54}, "agreement": "The slab's 3 methods with dispersion agree on the sign, and span 0.31 eV, or 14% of r²SCAN+rVV10's value. RPBE, without dispersion, has the same sign as r²SCAN+rVV10.", "zero_point_term_to_add_eV": {"r²SCAN+rVV10": 0.05}}, {"quantity": "reverse barrier, for a part of the step", "definition": "The energy of the saddle less that of the path's end.", "eV": {"r²SCAN+rVV10": 0.03, "HSE06-D3(BJ)": 0.01, "rev-vdW-DF2": 0.03, "RPBE": 0.04}, "agreement": "The slab's 3 methods with dispersion span 0.02 eV.", "zero_point_term_to_add_eV": {"r²SCAN+rVV10": -0.01}}, {"quantity": "reaction energy", "definition": "The energy of the path's end less that of the reactants apart. It's negative where the step releases energy. The product is the minimum in which this path ends, and may not be the lowest.", "eV": {"r²SCAN+rVV10": -2.18, "HSE06-D3(BJ)": -2.09, "rev-vdW-DF2": -1.87, "RPBE": -1.58}, "agreement": "The slab's 3 methods with dispersion agree on the sign, and span 0.31 eV, or 14% of r²SCAN+rVV10's value. RPBE, without dispersion, has the same sign as r²SCAN+rVV10.", "zero_point_term_to_add_eV": {"r²SCAN+rVV10": 0.07}}, {"quantity": "reaction energy to the lowest product found", "definition": "The same equation's energy, to the lowest product of a separate search over sites and conformers, which a learned potential proposed and DFT relaxed. No path to that product was calculated. This case's series take this value. Its route or site, before it relaxed: BH₂ goes to a surface Si atom and H to the other. In it Si11 is bonded to B145, Si12, Ge23 and Ge27; Si12 is bonded to H146, Si11, Ge24 and Ge28; B145 is bonded to H147, H148, Si11 and Ge27; H146 is bonded to Si12.", "eV": {"r²SCAN+rVV10": -2.37, "HSE06-D3(BJ)": -2.31, "rev-vdW-DF2": -2.09, "RPBE": -1.74}, "agreement": "The slab's 3 methods with dispersion agree on the sign, and span 0.28 eV, or 12% of r²SCAN+rVV10's value. RPBE, without dispersion, has the same sign as r²SCAN+rVV10."}], "notes": ["No rate is given, since the barrier or the vibrations that were calculated don't support one."], "states": {"about": "All of these are r²SCAN+rVV10's, unless a key names another method. An atom's number is its place in the cell, and a bonded neighbour is any atom within about 1.3 times the sum of the covalent radii, which at a saddle can be a mere contact. Energies count from the surface before the step, with any arriving gas far away. An imaginary wavenumber is from DFT's curvature along a direction that the optimiser's model gave, so its size is a lower limit. Stiff vibrations are the harmonic ones above 1300 cm⁻¹, of the atoms around the reacting bonds alone. Bader's charges are left out where their basins were doubtful, and on a slab with covalent bonds between like atoms, where their signs can mislead. Löwdin's are on another scale, and are too positive by the electrons that their orbitals miss, as their mean shows. A slab's gap and edges are those of the whole thin slab at its k-points, surface states and underside included, so they aren't the material's own. Those points omit Γ, so they can overstate even the slab's gap, and serve only to compare states. Where a molecule has no bound empty level, its LUMO is a state of its box. The dipole is the whole cell's, and is positive where its positive end is on top.", "in_order": [{"state": "the surface before the step", "is": "a minimum", "bonded_neighbours_Å": {"Si11": "Si12 2.34, Ge27 2.45, Ge23 2.45", "Si12": "Si11 2.34, Ge24 2.40, Ge28 2.40"}, "loewdin_charges_e": {"Si11": -0.07, "Si12": 0.25, "mean of all atoms": 0.03}, "gap_eV": {"r²SCAN+rVV10": 0.48, "HSE06-D3(BJ)": 0.82}, "band_edges_from_the_vacuum_eV": {"r²SCAN+rVV10": {"highest_filled": -5.23, "lowest_empty": -4.75}, "HSE06-D3(BJ)": {"highest_filled": -5.36, "lowest_empty": -4.54}}, "dipole_e_Å": -0.45}, {"state": "the arriving gas", "is": "a molecule of BH₃", "lengths_Å": {"B145–H146": 1.19}, "stiff_vibrations_per_cm": [2560, 2691, 2692], "bonded_neighbours_Å": {"B145": "H147 1.19, H148 1.19, H146 1.19", "H146": "B145 1.19"}, "loewdin_charges_e": {"B145": 0.02, "H146": 0.06, "mean of all atoms": 0.05}, "homo_lumo_gap_eV": {"r²SCAN+rVV10": 6.27, "HSE06-D3(BJ)": 7.17}}, {"state": "the path's start", "is": "a minimum", "energy_eV": -2.22, "lengths_Å": {"B145–Si11": 2.02, "H146–Si12": 1.61, "B145–H146": 1.43}, "stiff_vibrations_per_cm": [1709, 2528, 2624], "bonded_neighbours_Å": {"Si11": "B145 2.02, Si12 2.34, Ge23 2.41, Ge27 2.41", "Si12": "H146 1.61, B145 2.31, Si11 2.34, Ge28 2.42, Ge24 2.42", "B145": "H148 1.20, H147 1.20, H146 1.43, Si11 2.02, Si12 2.31", "H146": "B145 1.43, Si12 1.61"}, "loewdin_charges_e": {"Si11": 0.22, "Si12": 0.32, "B145": -0.48, "H146": 0.09, "mean of all atoms": 0.03}, "gap_eV": {"r²SCAN+rVV10": 0.52, "HSE06-D3(BJ)": 0.87}, "dipole_e_Å": -0.5, "other_bonds_since_the_reactants": "Si12–B145 formed"}, {"state": "the saddle", "is": "a saddle", "energy_eV": -2.15, "lengths_Å": {"B145–Si11": 1.97, "H146–Si12": 1.52, "B145–H146": 1.94}, "angles_deg": {"H146–B145–Si11": 101, "B145–H146–Si12": 92}, "imaginary_wavenumber_per_cm": 262, "stiff_vibrations_per_cm": [2018, 2558, 2656], "bonded_neighbours_Å": {"Si11": "B145 1.97, Si12 2.41, Ge23 2.41, Ge27 2.41", "Si12": "H146 1.52, Si11 2.41, Ge24 2.42, Ge28 2.42, B145 2.51", "B145": "H147 1.19, H148 1.19, Si11 1.97, Si12 2.51", "H146": "Si12 1.52"}, "loewdin_charges_e": {"Si11": 0.24, "Si12": 0.24, "B145": -0.34, "H146": 0.02, "mean of all atoms": 0.03}, "gap_eV": {"r²SCAN+rVV10": 0.52, "HSE06-D3(BJ)": 0.86}, "dipole_e_Å": -0.46}, {"state": "the path's end", "is": "a minimum", "energy_eV": -2.18, "lengths_Å": {"B145–Si11": 1.94, "H146–Si12": 1.5, "B145–H146": 2.52}, "stiff_vibrations_per_cm": [2126, 2568, 2660], "bonded_neighbours_Å": {"Si11": "B145 1.94, Ge23 2.42, Ge27 2.42, Si12 2.45", "Si12": "H146 1.50, Ge28 2.43, Ge24 2.43, Si11 2.45", "B145": "H147 1.19, H148 1.19, Si11 1.94", "H146": "Si12 1.50"}, "loewdin_charges_e": {"Si11": 0.26, "Si12": 0.22, "B145": -0.27, "H146": -0.02, "mean of all atoms": 0.03}, "gap_eV": {"r²SCAN+rVV10": 0.51, "HSE06-D3(BJ)": 0.86}, "dipole_e_Å": -0.44}]}, "structures": {"about": "Positions in Å of the reacting groups and the atoms that hold them, with the vacuum along +z. The slab is periodic in its plane, so two bonded atoms may be printed a cell apart. The minima and saddles are r²SCAN+rVV10's.", "the path's start": "Si11 8.82 8.00 15.28; Si12 11.15 8.00 15.06; Ge23 8.13 6.02 14.10; Ge24 11.86 5.89 14.12; Ge27 8.13 9.98 14.10; Ge28 11.86 10.11 14.12; B145 9.90 8.00 16.99; H146 11.29 8.00 16.66; H147 9.90 9.04 17.59; H148 9.91 6.96 17.59", "the saddle": "Si11 8.81 8.00 15.29; Si12 11.22 8.00 15.17; Ge23 8.14 6.02 14.09; Ge24 11.85 5.91 14.12; Ge27 8.14 9.98 14.09; Ge28 11.85 10.09 14.12; B145 9.60 8.00 17.09; H146 11.50 8.00 16.67; H147 9.76 9.04 17.65; H148 9.76 6.96 17.65", "the path's end": "Si11 8.80 8.00 15.30; Si12 11.25 8.00 15.25; Ge23 8.14 6.02 14.08; Ge24 11.85 5.94 14.12; Ge27 8.14 9.98 14.08; Ge28 11.85 10.06 14.12; B145 9.28 8.00 17.19; H146 11.75 8.00 16.67; H147 9.48 9.03 17.75; H148 9.48 6.96 17.74"}, "notes_on_the_results": {"doubts": ["At the path's start B145–H146 parted already. No saddle was located for that, and one may lie higher.", "The program warned of the lowest product in HSE06-D3(BJ) (dispersion reference change)."]}, "run_times": ["relaxations with the learned potential PET-MAD and D3(BJ) (144 atoms): 96 s on 8 vCPUs (AMD EPYC).", "r²SCAN+rVV10 relaxation in our DFT code, with the learned potential PET-MAD choosing the steps, 10 runs (144 to 148 atoms): 141 to 425 s each on 16 vCPUs (AMD EPYC, Intel Xeon).", "r²SCAN+rVV10 single point in our DFT code, with a search for lower electronic states, 13 runs (144 to 148 atoms): 321 to 1,030 s each on 16 vCPUs (AMD EPYC, AMD EPYC 9755, Intel Xeon).", "search for the step's paths with the learned potential PET-MAD and D3(BJ), 2 runs (148 to 162 atoms): 1,352 to 1,587 s each on 16 vCPUs (AMD EPYC, Intel Xeon).", "r²SCAN+rVV10 relaxation of a molecule in our DFT code, with the learned potential PET-MAD choosing the steps (4 atoms): 18 s on 8 vCPUs (AMD EPYC).", "r²SCAN+rVV10 single point of a molecule in our DFT code, with a search for lower electronic states (4 atoms): 20 s on 8 vCPUs (AMD EPYC).", "r²SCAN+rVV10 search for saddles and their ends in our DFT code, with the learned potential PET-MAD choosing the steps (148 atoms): 1,412 s on 16 vCPUs (AMD EPYC).", "search for the lowest product with the learned potential PET-MAD and D3(BJ) (148 atoms): 486 s on 16 vCPUs (Intel Xeon).", "rev-vdW-DF2 single point in our DFT code, with a search for lower electronic states, 2 runs (144 to 148 atoms): 241 to 316 s each on 16 vCPUs (AMD EPYC, AMD EPYC 9755).", "RPBE single point in our DFT code, with a search for lower electronic states, 2 runs (144 to 148 atoms): 231 to 297 s each on 16 vCPUs (AMD EPYC, AMD EPYC 9755).", "HSE06-D3(BJ) single point in our DFT code, with a search for lower electronic states (148 atoms): 65 s on one H100.", "rev-vdW-DF2 single point of a molecule in our DFT code, with a search for lower electronic states (4 atoms): 9 s on 8 vCPUs (AMD EPYC).", "RPBE single point of a molecule in our DFT code, with a search for lower electronic states (4 atoms): 6 s on 8 vCPUs (AMD EPYC).", "HSE06-D3(BJ) single point of a molecule in our DFT code, with a search for lower electronic states (4 atoms): 12 s on 8 vCPUs (AMD EPYC).", "HSE06-D3(BJ) single point in our DFT code, with a search for lower electronic states (144 atoms): 31 s on one H200.", "rev-vdW-DF2 single points on 3 structures in our DFT code, with a search for lower electronic states (148 atoms): 562 s on 16 vCPUs (AMD EPYC).", "RPBE single points on 3 structures in our DFT code, with a search for lower electronic states (148 atoms): 655 s on 16 vCPUs (AMD EPYC).", "HSE06-D3(BJ) single points on 3 structures in our DFT code, with a search for lower electronic states (148 atoms): 104 s on one H200.", "r²SCAN+rVV10 force constants by finite differences in our DFT code, 4 runs (144 to 148 atoms): 947 to 1,933 s each on 16 vCPUs (AMD EPYC).", "r²SCAN+rVV10 force constants by finite differences in our DFT code (4 atoms): 39 s on 8 vCPUs (AMD EPYC)."]}